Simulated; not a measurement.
{"formula": "Cs2ZrCl6", "space_group": "Fm-3m", "property": "lattice thermal conductivity", "of": {"temperature_K": 600}, "method": {"name": "the phonons' Boltzmann equation with three-phonon, four-phonon and isotope scattering, and wave-like tunnelling between branches, on forces from r²SCAN+rVV10", "program": "The DFT code, phono3py 4.13 and FourPhonon 1.3, with our own scripts for the force constants", "known_error": "In our tests near 300 K, some in PBEsol, crystals that were too anharmonic for this method or had imaginary modes came out at 0.3 to 4 times the measured value."}, "notes": ["Wavevectors q are in the reciprocal axes of the conventional cell.", "The remaining notes are on the crystal's structure and ground state.", "The gap of a halide in r²SCAN+rVV10 is typically 25 to 35% too narrow, by our tests."], "caution": "Some of these results are doubtful; see the notes after them.", "structure": {"cell": {"a": 10.312}, "sites": [["Cs", "8c", 0.25, 0.25, 0.25], ["Zr", "4a", 0, 0, 0], ["Cl", "24e", 0.24, 0, 0]], "relaxed_in": "r²SCAN+rVV10", "starting_structure": "a measured one from the Crystallography Open Database"}, "values": {"conductivity_W_per_m_K": null}, "ground_state": {"method": "r²SCAN+rVV10", "program": "dft", "energy_above_hull_meV_per_atom": 0, "magnetic_order": "none"}, "notes_on_the_results": {"notes": ["The conductivity isn't settled, since in displacements as large as thermal motion's at 600 K the cubic forces are 32.8% of the harmonic ones, and we trust force constants of the lattice at rest only up to 30%. The fitted force constants give no imaginary phonon.", "Its phonons' widths are on average 15.6% of their frequencies, counting none as over 100%, where we trust this perturbation theory only up to 8%. Without four-phonon scattering, whose calculated rates are unsure once they are so high, the mean width would be 8.4%. The solution itself came to 0.38 W/(m K), as a mean over directions. That and the figures below may be far off, and count as no values. In our tests, crystals that were too anharmonic mostly came out at 0.4 to 0.9 times their measured conductivities, but CuI at 4 times. The force constants were fitted to the forces in 56 randomly displaced supercells, with Born charges found by perturbation theory with r²SCAN.", "The heat capacity is 1.34 MJ/(m³ K). In displacements as large as classical thermal motion's, the cubic forces are 33% of the harmonic ones. The strongest bonds set that figure, which says little of a loosely held atom. Over all the modes, most of which carry little heat, the phonons' widths are on average 15.6% of their frequencies, and would be 8.4% without four-phonon scattering. Four-phonon collisions make 25% of the scattering of those that carry the heat.", "Half of the heat is carried by phonons below 26 cm⁻¹, and nine tenths below 75, in a spectrum that reaches 345 and whose widest gap runs from 166 to 256. Half is carried by free paths of over 4.6 nm, in modes that hold 1.1% of the heat capacity. Half is carried by phonons that are faster than 1.5 km/s, and half by those that live longer than 3.0 ps. These medians follow whichever modes still carry the heat, so more scattering can raise them.", "By frequency, in steps of 50 cm⁻¹ from zero, the shares of the heat are 82, 9, 0, 1, 0, 1 and 7%. By branch, counted from the lowest at each wavevector, the first 6 carry 26, 24, 32, 1, 1 and 5%, and the other 21 together 12%.", "These are the 8 modes with the largest shares of the heat on this mesh of 1,331 wavevectors, each with its number of equivalent wavevectors, its frequency, speed and lifetime, and their joint share: branch 3 at q = (1/11, 1/11, 1/11), ×8, 15 cm⁻¹, 2.9 km/s, 12 ps, 7.4%; branch 3 at q = (2/11, 0, 0), ×6, 15 cm⁻¹, 2.5 km/s, 17 ps, 5.7%; branch 3 at q = (3/11, 1/11, 1/11), ×24, 26 cm⁻¹, 2.6 km/s, 3.3 ps, 3.6%; branch 2 at q = (1/11, 1/11, 1/11), ×8, 7 cm⁻¹, 1.4 km/s, 21 ps, 3.1%; branch 1 at q = (1/11, 1/11, 1/11), ×8, 7 cm⁻¹, 1.4 km/s, 21 ps, 3.1%; branch 3 at q = (2/11, 2/11, 0), ×12, 23 cm⁻¹, 2.6 km/s, 5.1 ps, 3.0%; branch 1 at q = (3/11, 1/11, 1/11), ×24, 15 cm⁻¹, 1.6 km/s, 7.2 ps, 3.0%; branch 2 at q = (3/11, 1/11, 1/11), ×24, 16 cm⁻¹, 1.6 km/s, 5.8 ps, 2.2%. The modes nearest Γ also stand for the longer waves that the mesh misses, so their shares, and those of the lowest frequencies, depend on the mesh. The four-phonon rates are sampled at random, so the lifetime and share of a mode that is scattered mostly that way can be far off.", "It would be 25% higher without four-phonon scattering, the same with one isotope of each element, and 1% lower by relaxation times, which treat every collision as resisting the flow. Tunnelling between modes gives 41% of it, or 0.15 W/(m K), which is left out of the shares of the heat above. Our own correction for the longest sound waves, which phono3py's mesh samples poorly, gives 7% of the conductivity. In grains of 100 nm, whose walls scatter every phonon, it is 0.35 W/(m K), or 92% as much. That includes 0.15 W/(m K) of tunnelling, which was calculated again with the walls' scattering added to the modes' widths. Of the heat in those grains, tunnelling aside, half is carried below 27 cm⁻¹ and nine tenths below 82, and the lowest three branches carry 80%. Tunnelling isn't calculated again for the mean values without four-phonon scattering and with one isotope of each element, but is held at 0.15 W/(m K).", "By the fitted force constants, the lowest optical mode at Γ is 55 cm⁻¹, with 99% of its kinetic energy on Cs; and the lowest mode of the waves that double the cell, at L, is 30 cm⁻¹, moving the atoms mostly across the wavevector, with 48% of its kinetic energy on Cs, 33% on Cl and 19% on Zr. Under 40 cm⁻¹ the fit can be off by tens of cm⁻¹, and can hide a weak instability. A mode can be low because its atoms are heavy, so these shares needn't show which atom is held most loosely.", "At 600 K its phonons are strongly damped. Heat then also shifts their frequencies, which is left out, and can change the value by a third or more.", "A separate calculation of its harmonic spectrum, by frozen waves, found no imaginary mode at its own wavevectors."]}, "run_times": {"this_property": ["Drawing of randomly displaced supercells: 1 s on 4 vCPUs (AMD EPYC).", "r²SCAN+rVV10 single point, 40 runs: from 11 s (27 atoms, 4 k-points) to 18 s (36 atoms, 4 k-points) on 4 vCPUs (AMD EPYC), summing to 9.4 min.", "r²SCAN+rVV10 single point, 20 runs: from 5 s (27 atoms, 9 k-points) to 13 s (45 atoms, 2×2×2 k-mesh) on 16 vCPUs (AMD EPYC), summing to 2.8 min.", "r²SCAN DFPT permittivity and Born charges with their ground state (9 atoms, 4×4×4 k-mesh, further k-points of its own for the field's response): 18 s on 4 vCPUs (AMD EPYC).", "phono3py and FourPhonon, phonon Boltzmann transport with three-phonon scattering and randomly sampled four-phonon processes, after a fit of force constants to given forces (9 atoms, 1,331 three-phonon q-points): 56 s on 16 vCPUs (Intel Xeon).", "Together these used 99 vCPU-minutes."]}}